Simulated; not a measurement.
{"formula": "DyNbO4", "space_group": "I4_1/a", "property": "point defect", "of": {"defect": "interstitial H"}, "method": {"name": "DD-RSH-CAM supercell at one k-point, with the atoms held where r²SCAN left them after a search in PBEsol, and corrected for its size", "program": "VASP 6.6.1, with our DFT code for the band gap and the permittivities, and pydefect 0.10.1 for the correction", "known_error": "Hydrogen's levels were 0.13 eV from measured ones on average in eight semiconductors, though in wide gaps it came out deep where a shallow state is also seen."}, "notes": ["Charges from +1 to −1 were calculated, in a supercell of 60 atoms whose images lie 9.9 Å apart. There, at one mean-value k-point, away from Γ, VASP relaxed ten defect structures with PBEsol, and then, with r²SCAN, the best at each charge that the defect held. A relaxation stops, often at its first step in the second functional, once it is predicted to gain under 4 meV more in the first or 8 meV in the second, and that gain is counted. One that runs out of steps may have up to 50 meV left. The size correction (after Kumagai and Oba) uses a static permittivity of 14 to 21 by axis.", "Only its likeliest places were calculated, so a lower one may have been missed. Only the nearest neighbours are listed, so longer bonds may be left out.", "The remaining notes are on the crystal's structure and ground state.", "Dy is calculated as trivalent, with its 4f electrons held in the core, so their moment and levels are left out. Its PAW file is pslibrary's, regenerated with an added f projector that was set by agreement with VASP.", "The gap in r²SCAN is usually too narrow, but the 4f levels that are left out, above all Pr's and Tb's, can really lie inside a wide gap, and make the real one narrower still."], "caution": "Some of these results are doubtful; see the notes after them.", "structure": {"origin_choice": 2, "cell": {"a": 5.191, "c": 10.965}, "sites": [["Dy", "4a", 0, 0.25, 0.125], ["Nb", "4b", 0, 0.25, 0.625], ["O", "16f", 0.1778, 0.0003, 0.2852]], "relaxed_in": "r²SCAN", "starting_structure": "a calculated one from the Materials Project"}, "values": {"host_band_gap_eV": 6.62, "stable_charges": [1, 0, -1], "transition_levels": [{"charges": "+1/0", "above_valence_band_eV": 4.79, "below_conduction_band_eV": 1.83}, {"charges": "0/-1", "above_valence_band_eV": 5.12, "below_conduction_band_eV": 1.5}]}, "ground_state": {"method": "r²SCAN", "program": "our DFT code", "energy_above_hull_meV_per_atom": 0, "magnetic_order_without_4f_moments": "none"}, "notes_on_the_results": {"notes": ["VASP then ran DD-RSH-CAM on three of the defect's structures and on the perfect cell, with the atoms held. Those are the states that were stable in r²SCAN or might become so, and the hybrid hasn't tested any other charge. The valence-band top is the perfect cell's highest level, moved by r²SCAN's step from its k-point to the true top, and the gap of 6.6 eV is DD-RSH-CAM's by our DFT code. The 4f electrons of Dy are held in the core, so any band edge, level or trapping that they would bring is left out. DD-RSH-CAM's share of exact exchange falls from 100% at short range to 22% at long range, which is the inverse of the crystal's electronic permittivity, and is half way between at 0.3 Å. Where a band edge is made of d levels whose shell isn't full, DD-RSH-CAM's gap can be far too wide: by 1 to 3 eV in the monoxides from MnO to NiO (Liu et al., 2020, J. Phys.: Condens. Matter 32, 015502). In our tests it is 0.7 eV too wide in TiO₂, whose shell is empty, and in LiCoO₂, whose cobalt has no moment, it is 6.5 eV where HSE06 gives 4.2.", "As the Fermi level rises through the gap, the defect's charge goes from +1 to 0, then −1. (+1/0) lies 4.79 eV above the valence-band top and 1.83 eV below the conduction-band bottom. (0/−1) lies 5.12 eV above the valence-band top and 1.50 eV below the conduction-band bottom.", "Counting from the valence-band top, the study from r²SCAN's energies, in HSE06's gap of 5.5 eV, has (+1/−1) at 4.04 eV. That puts (+1/−1) 1.42 eV below HSE06's conduction-band bottom.", "At a charge of +1, it has 1 O at 1.00 Å. At a charge of 0, with one unpaired electron and 90% of the atoms' spin on one Nb, it has 1 O at 0.99 Å. At a charge of −1, it has 1 Nb at 1.85 Å, 2 O at 2.14 to 2.17 Å and 1 Dy at 2.35 Å.", "Another form of this crystal is 3 meV per atom lower, so this one may be unstable to a distortion that this supercell can't hold."]}, "run_times": {"this_property": ["Our DFT code, r²SCAN DFPT permittivity and Born charges with their ground state (12 atoms, 75 k-points): 2.4 min on 4 vCPUs (Intel Xeon Platinum 8259CL).", "Our DFT code, RPA@r²SCAN dielectric matrix at one q-point with its ground state (12 atoms, 9 k-points, 1,326 empty bands, 150 eV screening cutoff): 12 s on 16 vCPUs (AMD EPYC).", "Our DFT code, DD-RSH-CAM single point (12 atoms, 32 k-points): 19 s on 16 vCPUs (Intel Xeon).", "Our DFT code, DD-RSH-CAM's screened stand-in single point with band energies (12 atoms, 32 k-points, bands at 3 k-points): 29 s on 16 vCPUs (Intel Xeon).", "Our DFT code, r²SCAN single point (12 atoms, 75 k-points): 5 s on 4 vCPUs (Intel Xeon).", "Our DFT code, HSE06 single point with band energies (12 atoms, 32 k-points, bands at 3 k-points): 28 s on 16 vCPUs (AMD EPYC).", "Our DFT code, r²SCAN single point with band energies (12 atoms, 128 k-points, bands at 4 k-points): 5 s on 4 vCPUs (Intel Xeon).", "Our DFT code, r²SCAN DFPT Γ-point phonons, permittivity and Born charges with their ground state (12 atoms, 75 k-points): 5.8 min on 4 vCPUs (Intel Xeon 6975P-C).", "pydefect, finite-size charge corrections, 12 runs: 2 to 3 s each on 4 vCPUs (AMD EPYC), summing to 25 s.", "Its runs, timed or not, include those on the perfect crystal, and the semilocal search for the defect's structures."]}}